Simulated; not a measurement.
{"formula": "Y4SiTe3", "space_group": "Cmmm", "property": "optical response and colour of a metal", "method": {"name": "r²SCAN+rVV10", "program": "dft", "known_error": "In our tests on 21 metals, its reflectance near 633 nm missed the measured one by 4 percentage points in the median, but by 19 to 28 in copper, TiN and AuAl₂, and in an earlier test by 38 in VN."}, "notes": ["The spectrum is that of independent particles, without local fields or spin–orbit coupling. The free electrons' damping isn't calculated, but taken as 0.1 eV. The transitions between bands are smeared by 0.1 eV, and their lifetimes, which would smooth peaks and dips, are left out.", "A reflectance is a flat surface's at normal incidence, and the colour is that of its mirror reflection in daylight. They and ε are means over polarisations. The film is free-standing and has that mean ε, and the sunlight is AM1.5G. The sphere is far smaller than the wavelength, and a value for a range is a mean over photon energy. The dip is the lowest clear local minimum from 390 to 750 nm, and its place is only rough.", "The lowest plasmon is taken as the first energy at which ε₁ rises through zero with an ε₂ under 2, or under 5 if that zero is sharp. The strongest peak of energy loss can lie far higher. Over 8 eV ε₁ often grazes zero, so the plasmon can be many eV wide, and another zero could have counted. Its energy hasn't been tested against measurement."], "caution": "The crystal's structure or ground state is in some doubt; see the notes after the results.", "values": {"unscreened_plasma_energy_of_free_electrons_eV": 3.48, "least_unscreened_plasma_energy_over_polarisations_eV": 3.33, "polarisation_of_plasmon_and_onset": "along c", "lowest_plasmon_eV": 15.74, "interband_onset_eV": null, "reflectance_percent": {"450 nm": 26, "550 nm": 31, "633 nm": 32, "650 nm": 31}, "permittivity_at_633_nm": {"ε1": 5.3, "ε2": 7.9}, "dip_in_reflectance": {"wavelength_nm": 440, "reflectance_percent": 26}, "interband_ε2": {"0.5 eV": 15, "0.75 eV": 4.1, "1 eV": 5.6, "1.25 eV": 6.7, "1.5 eV": 5.5, "2 eV": 7.8, "3 eV": 5.7, "5 eV": 10}, "colour_CIELAB": {"L*": 63, "a*": -1, "b*": 6, "C*": 6}, "sunlight_absorbed_by_an_opaque_piece_percent": 62, "daylight_through_a_10_nm_film_percent": 48, "width_of_hyperbolic_range_eV": 0.0, "absorption_of_a_small_sphere_in_water_um2_per_um3": {"400 to 700 nm": 16, "700 to 1350 nm": 13}, "mean_interband_ε2_from_800_to_2500_nm": 6.2}, "structure": {"cell": {"a": 8.686, "b": 12.165, "c": 4.261}, "sites": [["Y", "4g", 0.2777, 0, 0], ["Y", "4j", 0, 0.2675, 0.5], ["Si", "2c", 0.5, 0, 0.5], ["Te", "2d", 0, 0, 0.5], ["Te", "4e", 0.25, 0.25, 0]], "relaxed_in": "r²SCAN+rVV10", "starting_structure": "a calculated one from the Alexandria database"}, "ground_state": {"method": "r²SCAN+rVV10", "program": "dft", "energy_above_hull_meV_per_atom": 9, "magnetic_order": "none"}, "notes_on_the_results": {"notes": ["The free electrons' plasma energy is 3.48 eV (3.3 along a, 3.3 along b and 3.8 along c). The plasmon is given for light polarised along c, where the crystal conducts best. That polarisation's ε₁ first rises through zero at 1.32 eV, but with an ε₂ of 5.3 that is too damped to count as a plasmon. The lowest zero that is sharp, or has little loss, is the plasmon at 15.74 eV.", "Up to 8 eV, the mean ε₂ of the transitions between bands has local peaks of 7.8 at 2.1 eV and 11 at 4.6 eV. For light polarised along c, the ε₂ of the transitions between bands is already over 1 at 0.3 eV, the lowest energy that is looked at, so no onset is given. A clear window, in which it stays under 1 just above the plasmon, is looked for only where the plasmon lies under 5 eV.", "At 633 nm, depending on the polarisation, it reflects 34% along a, 32% along b and 29% along c, a contrast of 5 points.", "Between 0.5 and 5 eV, a small sphere of it in water absorbs with its most prominent peak at 1.18 eV, where its cross-section for each volume is 16 μm² per μm³ and ε is −2.7 + 4.7i for the polarisation that absorbs most. By 5 eV that cross-section has risen further, to 42. The sphere's plasmon needs ε₁ near −3.5 and a small ε₂.", "From 5.35 eV to 5.77 eV, ε₁ is negative for one polarisation and positive for another, and that is the widest of several such stretches. But to count as hyperbolic it has to be larger in size than ε₂ in both, and no such range is 0.05 eV wide. Within that stretch it comes nearest at 5.43 eV, where ε is 0.64 + 8.9i along a, 0.31 + 8.5i along b and −0.72 + 9.5i along c.", "The remaining notes are on the crystal's structure and ground state.", "Another structure of this formula, one built by analogy with a form of Sc₄SiTe₃, in space group P2/c, lies 7 meV per atom below the crystal."]}, "run_times": {"this_property": ["r²SCAN+rVV10 single point with independent-particle optics (8 atoms, 250 k-points, 131 bands, k·p interpolation between the k-points): 82 s on 4 vCPUs (AMD EPYC)."]}}